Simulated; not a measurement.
{"formula": "GaSe2", "space_group": "P1", "property": "point defect", "of": {"defect": "As on Se's site", "site": ["Se", "1a", 0.4973, 0.8919, 0.2387]}, "method": {"name": "HSE06 supercell at one k-point, with the atoms held where r²SCAN+rVV10 left them after a search in PBEsol, and corrected for its size", "program": "VASP 6.6.1, with our DFT code for the band gap and the permittivities, and pydefect 0.10.1 for the correction"}, "notes": ["Only the nearest neighbours are listed, so longer bonds may be left out."], "caution": "Some of these results are doubtful; see the notes after them.", "values": {"host_band_gap_eV": 1.6, "stable_charges": [0, -1], "transition_levels": [{"charges": "0/-1", "above_valence_band_eV": null, "below_conduction_band_eV": null}]}, "structure": {"cell": {"a": 3.849, "b": 6.041, "c": 6.901, "alpha": 69.54, "beta": 87.06, "gamma": 81.91}, "sites": [["Ga", "1a", 0, 0, 0], ["Ga", "1a", 0.324, 0.582, 0.739], ["Se", "1a", 0.1234, 0.9949, 0.6667], ["Se", "1a", 0.4014, 0.4863, 0.4292], ["Se", "1a", 0.4973, 0.8919, 0.2387], ["Se", "1a", 0.8427, 0.4184, 0.9709]], "relaxed_in": "r²SCAN+rVV10", "starting_structure": "a calculated one from the Alexandria database"}, "ground_state": {"method": "r²SCAN+rVV10", "program": "our DFT code", "energy_above_hull_meV_per_atom": 82, "magnetic_order": "none"}, "notes_on_the_results": {"notes": ["Charges from +1 to −1 were calculated, in a supercell of 48 atoms whose images lie 10.6 Å apart. There, at one mean-value k-point, away from Γ, VASP relaxed eleven defect structures with PBEsol, and then, with r²SCAN+rVV10, the best at each charge that the defect held. A relaxation stops, often at its first step in the second functional, once it is predicted to gain under 4 meV more in the first or 8 meV in the second, and that gain is counted. One that runs out of steps may have up to 50 meV left. The size correction (after Kumagai and Oba) uses a static permittivity of 8.3 to 17.6 by axis. Of three sites it is on the one that is lowest at a charge of −1, by 0.52 and 0.61 eV in PBEsol. Its other charges were started only there, and on another site its levels may differ. Of the four sites that Se has, only three were calculated.", "VASP then ran HSE06 on three of the defect's structures and on the perfect cell, with the atoms held. Those are the states that were stable in r²SCAN or might become so, and the hybrid hasn't tested any other charge. The valence-band top is the perfect cell's highest level, moved by r²SCAN's step from its k-point to the true top, and the gap of 1.6 eV is HSE06's by our DFT code.", "A carrier that is widely spread in r²SCAN isn't shown to be localised in the hybrid. In so small a cell its exchange with itself and the size correction then make its level too deep, so that isn't settled. In our tests such acceptors came out 0.15 to 0.35 eV deeper than measured.", "As the Fermi level rises through the gap, the defect's charge goes from 0 to −1. (0/−1) isn't settled, and came out 0.35 eV above the valence-band top and 1.25 eV below the conduction-band bottom. No positive state was found to be stable in the gap (though +1 misses by under 0.01 eV).", "Counting from the valence-band top, the study from r²SCAN+rVV10's energies, in the same gap, has (0/−1) at 0.15 eV.", "At a charge of −1, it has 1 Se at 2.40 Å and 2 Ga at 2.41 Å, where Se had 1 Se at 2.41 Å and 2 Ga at 2.45 to 2.48 Å. At a charge of 0, with one unpaired electron and 31% of the atoms' spin on one Se, it has 1 Se at 2.39 Å and 2 Ga at 2.44 Å, where Se had 1 Se at 2.41 Å and 2 Ga at 2.45 to 2.48 Å.", "The remaining notes are on the crystal's structure and ground state.", "At its size, the gap in r²SCAN+rVV10 is typically 20 to 40% too narrow, by our tests, and can be under half the real one."], "on_the_method": {"known_error": "Only two deep acceptors' levels were checked, which were 0.06 and 0.13 eV deeper than measured."}}, "run_times": {"this_property": ["Our DFT code, r²SCAN single point, 2 runs (6 atoms): 13 s (72 k-points) and 30 s (280 k-points) on 4 vCPUs (AMD EPYC).", "Our DFT code, r²SCAN single point with band energies, 3 runs (6 atoms, 72 k-points): from 17 s (bands at 75 k-points) to 27 s (bands at 216 k-points) on 4 vCPUs (AMD EPYC), summing to 66 s.", "Our DFT code, HSE06 single point with band energies (6 atoms, 112 k-points, bands at 4 k-points): 2.2 min on 16 vCPUs (AMD EPYC).", "Our DFT code, r²SCAN single point with band energies (6 atoms, 144 k-points, bands at 4 k-points): 24 s on 4 vCPUs (Intel Xeon).", "Our DFT code, r²SCAN DFPT Γ-point phonons, permittivity and Born charges with their ground state (6 atoms, 160 k-points, 576-point k-mesh for the density and further k-points of its own for the field's response): 1.9 min on 16 vCPUs (AMD EPYC).", "pydefect, finite-size charge corrections, 12 runs: 2 s each on 4 vCPUs (AMD EPYC), summing to 24 s.", "Its runs, timed or not, include those on the perfect crystal, and the semilocal search for the defect's structures."]}}